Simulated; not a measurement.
{"formula": "BaNi8P4", "space_group": "I4/m", "property": "Bader charges", "method": {"name": "r²SCAN, with Bader's analysis of the density", "program": "our DFT code", "known_error": "In our tests on over 100 crystals, our DFT code's and VASP's mean charges of an element differed by 0.01 e in the median, and by about 0.3 e at most, in perchlorates, where our DFT code's match a calculation with all the electrons."}, "notes": ["Sites are numbered by element in the order of the structure's list, and are given only where an element's atoms differ by 0.05 e or more.", "A Bader charge is not an oxidation state: in a salt it's usually smaller, and in an alloy it also counts how the atoms share the space.", "Our own script averages the atoms' charges, and gives any maximum of the density on a bond between two like atoms of a non-metal or metalloid to those atoms.", "Electrons between the atoms, as in an electride, count as an atom's unless the density has a maximum there."], "structure": {"cell": {"a": 9.838, "c": 3.619}, "sites": [["Ba", "2a", 0, 0, 0], ["Ni", "8h", 0.0126, 0.3672, 0], ["Ni", "8h", 0.2357, 0.6562, 0], ["P", "8h", 0.2277, 0.4212, 0]], "relaxed_in": "r²SCAN", "starting_structure": "a calculated one from the Open Quantum Materials Database"}, "values": {"mean_charges_e": {"Ba": 1.31, "Ni": 0.1, "P": -0.52}, "charges_of_unlike_sites_e": {"Ni1": 0.06, "Ni2": 0.13}, "mean_basin_volumes_Å3": {"Ba": 23.8, "Ni": 11.1, "P": 15.6}}, "ground_state": {"method": "r²SCAN", "program": "our DFT code", "energy_above_hull_meV_per_atom": 5, "magnetic_order": "none"}, "run_times": {"this_property": ["Our DFT code, r²SCAN single point with Bader charges (13 atoms, 648 k-points): 21 s on 16 vCPUs (AMD EPYC)."]}}